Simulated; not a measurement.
{"step": "AlH2(iPr-amd)* → AlH(iPr-amd)* + H*", "abbreviations": {"iPr-amd": "N,N'-diisopropylacetamidinate, C8H17N2"}, "face": "CoAl(110)", "about": "Part of a network of reactions for the thermal atomic layer deposition of CoAl on itself. The slab was cut from the crystal at rev-vdW-DF2's lattice (a = 2.839 Å), and is 6.2 Å thick, with its lowest 50% of atoms held and Al and Co outermost. It's the face that NiAl and RhAl have lowest in rev-vdW-DF2, and its surface energy is 5% above that of CoAl's own lowest, (210), at the middle of the film's range of chemical potentials. In rev-vdW-DF2's tests of this slab with Cl, CO and an adatom, a finer k-mesh than the energies' moved an energy of adsorption by up to 0.02 eV (0.8%), a wider cell (where the site was the same) by 0.006 eV (0.3%), and more held layers by 0.04 eV (1.9%), where the percentages are of those energies' mean size. The clean slab has no moment in rev-vdW-DF2, but r²SCAN+rVV10 has a magnetic state that is 41 meV an atom lower, which isn't used.", "method": "Plane-wave PAW DFT in our DFT code. rev-vdW-DF2 made the structures and vibrations, from starts that learned potentials proposed, and r²SCAN+rVV10, optB88-vdW and RPBE are single points on those structures. optB88-vdW is close kin to rev-vdW-DF2, so their agreement shows little, and RPBE has no dispersion, so it binds large fragments too weakly. A star marks what is adsorbed. Each fragment is alone in its cell on a clean face, where a film that grows is crowded and rough. Energies are electronic, with no zero-point energy unless they say so. The slab is Al56Co56, with its lowest 56 atoms held, in a cell of 1.60 nm² by 25 Å, with a dipole correction. Its k-mesh is 2×2 shifted for structures and 2×2 shifted for energies, which are extrapolated from a Gaussian smearing of 0.2 eV. Each energy had a search for lower electronic states. rev-vdW-DF2's also tested for a magnet, and the other methods have spin only where it found one. Wavenumbers are with the slab held still, so by the reduced mass the stretch of a bond to one of its atoms is too low, by up to about half where that atom is much the lighter. Reactants and products are each at their lowest found, and apart, from runs that aren't among those timed here. Free molecules and solids were relaxed in rev-vdW-DF2 too, in cells and meshes of their own, and each method has one cutoff for them and the slab. Atoms count as bonded within 1.22 times the sum of their covalent radii plus 0.1 Å, and hollows of different stacking aren't told apart.", "search": "The learned potential PET-MAD began 18 scans and 40 guesses with the bonds half made, and refined the lowest, which it also tried at 24 other places. Another learned potential climbed from 32 copies of the lowest tops. DFT tried 4 of the lowest paths, and a lower one may exist. Moves between sites and conformers are taken to be faster than the step. One calculator jumped between all these structures, which is the likely cause of any warning on its trajectory's energy.", "known_errors": ["Against 15 barriers of small molecules on Ru, Rh, Ir and NiAl, derived from measurements (three are those of functionals that match molecular beams, one of them RPBE), the mean absolute error was 0.41 eV (46% of the mean size) in rev-vdW-DF2, 0.50 (55%) in r²SCAN+rVV10, 0.35 (39%) in optB88-vdW and 0.16 (18%) in RPBE. On average rev-vdW-DF2 put the 7 from the gas 0.56 eV (77%) too low, the 5 splittings on the surface 0.29 eV (31%) too low and the 3 recombinations 0.28 eV (22%) too high. In rev-vdW-DF2, 29 differences between them of over 0.2 eV (0.87 on average) were 58% off, and 86% had the right sign. So rev-vdW-DF2 missed our pass mark (0.2 eV and 25%, with differences under 50% off and 85% right in sign). RPBE met it. Trends between faces are barely tested. No measured case had a halogen, a precursor or a large ligand, or was on Mo or a silicide.", "In all 26 whole reactions that were checked against tabulated enthalpies (of metal halides, carbonyls and RuO₄), all four methods put the way from the gaseous precursor to the film too far uphill, by a mean 1.6 to 1.9 eV a molecule (47% to 57% of the mean size). Their spread doesn't show this error, and how it's shared among the steps is unknown.", "A random 162 steps were searched again on PET-MAD alone, about three times as hard and from another seed. In rev-vdW-DF2 its top was over 0.1 eV lower (about 14% of a typical barrier) in 24, and that much higher in 11. Only 10 of the lower ones were converged saddles that lead to the products, and those were at most 0.5 eV lower.", "As a test of the program alone, VASP made r²SCAN+rVV10 single points on the same structures for 1099 steps of smaller fragments without spin. Its barriers differed from our DFT code's by a mean 0.004 eV (0.6% of their mean size), and by at most 0.03."], "outcome": "The top is a saddle that was converged on DFT's forces, with a negative curvature along its mode. DFT relaxations from its two sides gave the structures before and after it. Those could stop at 0.05 eV/Å, so either may be a shelf and no true minimum.", "top_above_the_reactants_eV": {"rev-vdW-DF2": 0.04, "r²SCAN+rVV10": 0.06, "optB88-vdW": 0.06, "RPBE": 0.04, "range": "0.02 eV, of values near zero (0.02 eV without RPBE)"}, "top_above_the_free_molecule_eV": {"rev-vdW-DF2": -3.89, "r²SCAN+rVV10": -4.4, "optB88-vdW": -3.8, "RPBE": -2.49, "range": "1.91 eV, 52% of their mean size (0.60 eV without RPBE)", "signs": "agree"}, "reaction_energy_eV": {"rev-vdW-DF2": -0.07, "r²SCAN+rVV10": -0.05, "optB88-vdW": -0.04, "RPBE": -0.06, "range": "0.03 eV, of values near zero (0.03 eV without RPBE)", "signs": "agree"}, "rates": {"about": "By transition-state theory, at kT/h over the highest in free energy of the top and the two sides, with no tunnelling, diffusion or count of equivalent paths. Where two fragments meet, a constant is per site, and is to be multiplied by both coverages. The adsorbate's atoms vibrate harmonically on a rigid slab, with imaginary modes and those under 50 cm⁻¹ raised to that, which understates the entropy of what is loosely bound.", "°C": [200, 300, 400], "forward": "In every method its free energy only falls, so it's at the theory's ceiling of kT/h, about 1e13 per s.", "backward": {"rev-vdW-DF2_zero_point_change_to_the_top_eV": -0.04, "rev-vdW-DF2_prefactor_over_the_top_at_300_°C_per_s": "3.6e+13", "log10_rate_constant_per_s": {"rev-vdW-DF2": [12.0, 12.3, 12.5], "r²SCAN+rVV10": [12.2, 12.4, 12.6], "optB88-vdW": [12.3, 12.5, 12.6], "RPBE": [12.1, 12.3, 12.5], "range": [0.3, 0.2, 0.1], "range_without_RPBE": [0.3, 0.2, 0.1]}}, "from_the_gas": {"about": "Of an ideal gas that is trapped at every collision, and then either leaves or takes this step, on 15 sites a nm².", "collisions_per_site_and_s_at_10_Pa": [6200.0, 5600.0, 5200.0], "log10_chance_per_collision": {"rev-vdW-DF2": [0.0, 0.0, 0.0], "r²SCAN+rVV10": [0.0, 0.0, 0.0], "optB88-vdW": [0.0, 0.0, 0.0], "RPBE": [0.0, 0.0, 0.0], "range": [0.0, 0.0, 0.0], "range_without_RPBE": [0.0, 0.0, 0.0]}}}, "in_rev-vdW-DF2": {"apart": {"AlH2(iPr-amd)*": "Al to 2 Al and 2 Co; H to 1 Co (×2)", "AlH(iPr-amd)*": "Al to 2 Al and 2 Co; H to 1 Co", "H*": "H to 2 Co"}, "along_the_path": {"before": {"eV_against_the_top_on_the_structures_mesh": -0.04, "parting_Al1–H29_Å": 1.95, "bonded": "Al to 2 Al and 2 Co; H to 1 Co (×2)"}, "top": {"eV_against_the_top_on_the_structures_mesh": 0.0, "parting_Al1–H29_Å": 2.33, "bonded": "Al to 2 Al and 2 Co; H to 1 Co (×2)"}, "after": {"eV_against_the_top_on_the_structures_mesh": -0.11, "parting_Al1–H29_Å": 2.94, "bonded": "Al to 2 Al and 2 Co; H to 2 Co; H to 1 Co"}}, "at_the_top": {"bonds_to_the_slab_Å": {"Al1–Co(s)": [2.38, 2.42], "Al1–Al(s)": [2.86, 2.87], "H29–Co(s)": [1.54], "H30–Co(s)": [1.54]}, "own_bonds_Å": {"Al1–C6": 2.36, "C2–C6": 1.5, "Al1–N7": 1.95, "C6–N7": 1.34, "N7–C8": 1.46, "C8–C10": 1.53, "C8–C14": 1.53, "Al1–N18": 1.94, "C6–N18": 1.34, "N18–C19": 1.46, "C19–C21": 1.53, "C19–C25": 1.53, "Al1–H30": 1.93}, "bader_charge_e": 0.45, "bader_charges_e": {"Al1": 2.06, "C2": 0.02, "C6": 0.97, "N7": -1.36, "C8": 0.39, "C10": 0.01, "C14": 0.01, "N18": -1.36, "C19": 0.39, "C21": 0.01, "C25": 0.01}, "work_function_eV": {"clean": 5.01, "with_it": 3.81}, "d_band_centre_of_the_bonded_atoms_when_clean_eV": -0.72, "largest_move_of_a_slab_atom_Å": 0.17, "wavenumbers_cm-1": "446i 7 31 43 49 52 61 87 92 101 106 118 125 191 233 236 238 243 259 267 271 298 306 392 419 428 439 441 502 549 565 606 744 810 820 872 893 895 910 918 919 1007 1010 1060 1106 1112 1127 1151 1160 1231 1289 1296 1330 1340 1342 1343 1352 1361 1363 1406 1419 1419 1424 1425 1432 1434 1436 1441 1442 1466 1485 1714 1717 2895 2899 2900 2902 2929 2931 2961 2972 2974 2980 2981 3004 3005 3007 3009 3025 3064", "structure_Å": "Al1 0.00 0.00 1.88; C2 -0.26 -0.15 5.72; H3 0.04 -1.13 6.12; H4 0.36 0.62 6.20; H5 -1.30 0.03 6.02; C6 -0.13 -0.09 4.23; N7 0.57 -0.95 3.48; C8 1.40 -2.04 3.99; H9 1.40 -1.99 5.09; C10 0.83 -3.40 3.58; H11 0.86 -3.52 2.49; H12 1.43 -4.22 4.02; H13 -0.21 -3.52 3.91; C14 2.85 -1.88 3.52; H15 3.49 -2.66 3.96; H16 2.92 -1.96 2.43; H17 3.25 -0.89 3.82; N18 -0.71 0.85 3.47; C19 -1.51 1.95 4.00; H20 -1.48 1.91 5.10; C21 -2.97 1.83 3.57; H22 -3.06 1.92 2.47; H23 -3.58 2.63 4.01; H24 -3.40 0.86 3.86; C25 -0.91 3.30 3.58; H26 -1.48 4.13 4.02; H27 0.14 3.38 3.89; H28 -0.96 3.41 2.48; H29 -1.86 -1.24 1.21; H30 1.54 1.09 1.46; Al(s) 1.24 -1.64 -0.11; Al(s) -1.14 1.73 -0.11; Co(s) -1.12 -0.79 -0.07; Co(s) 1.21 0.86 -0.03"}}, "notes": ["Whatever has over nine atoms other than H is in a wider cell than the rest. Each energy is taken against its own cell's clean slab.", "No barrier was sought between the gas and its adsorbed state."], "run_times": ["a search for a fragment's poses with the learned potential PET-MAD (142 atoms): 1,303 s on 16 vCPUs (AMD EPYC).", "a search for a step's saddles with the learned potential PET-MAD (142 atoms): 1,065 s on 16 vCPUs (AMD EPYC).", "rev-vdW-DF2 search for a saddle and its ends in our DFT code, with the learned potential PET-MAD choosing the steps, 2 runs (142 atoms): 456 to 922 s each on 16 vCPUs (AMD EPYC).", "rev-vdW-DF2 relaxation of a slab in our DFT code (112 atoms): 90 s on 16 vCPUs (AMD EPYC).", "rev-vdW-DF2 single point on a slab in our DFT code, with a search for lower electronic states, 3 runs (112 to 142 atoms): 39 to 8,995 s each on 16 vCPUs (AMD EPYC, Intel Xeon).", "r²SCAN+rVV10 single point on a slab in our DFT code, with a search for lower electronic states, 2 runs (112 to 142 atoms): 229 to 365 s each on 16 vCPUs (AMD EPYC, Intel Xeon).", "optB88-vdW single point on a slab in our DFT code, with a search for lower electronic states, 2 runs (112 to 142 atoms): 59 to 216 s each on 16 vCPUs (AMD EPYC, Intel Xeon).", "RPBE single point on a slab in our DFT code, with a search for lower electronic states, 2 runs (112 to 142 atoms): 37 to 71 s each on 16 vCPUs (AMD EPYC, Intel Xeon).", "searches for saddles and their ends with a learned potential, and not DFT (142 atoms): 22 s on one shared H100.", "rev-vdW-DF2 force constants of an adsorbate by finite differences in our DFT code, 5 runs (142 atoms): 914 to 1,824 s each on 16 vCPUs (AMD EPYC, Intel Xeon)."]}